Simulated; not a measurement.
{"formula": "Cs2MnBr4", "space_group": "Pnma", "property": "surface energy and band edges", "of": {"face": "(0 1 0)", "termination": "Br, with Cs2MnBr2 at 2.00 Å beneath it as cut"}, "method": {"name": "r²SCAN+U+rVV10 (U = 1.7 eV on Mn) on a slab", "program": "dft"}, "notes": ["The cut isn't flat, but goes round some atoms.", "The cut breaks 14.5 Cs–Br (3.61 to 3.98 Å) bonds per nm², for the two new faces together.", "With a U, the d or f electrons at a face may have several states, and no other was sought.", "The slab is bare and stoichiometric. A learned potential (PET-OMat) chose its cut and starting positions, from which r²SCAN+U+rVV10 relaxed it.", "The remaining notes are on the crystal's structure and ground state.", "A real form can lie above another if it is made at high pressure or temperature. DFT can also misrank two forms, as r²SCAN puts rutile above anatase, and hcp Co above bcc.", "In our tests on five chlorides and bromides, the gap in r²SCAN with a U was up to 1.5 eV too narrow.", "r²SCAN+U+rVV10 can choose the wrong magnetic order, or give one to a crystal that really has none."], "caution": "Some of these results are doubtful; see the notes after them.", "values": {"surface_energy_J_per_m2": null, "ionisation_energy_eV": null, "electron_affinity_eV": null}, "structure": {"cell": {"a": 10.223, "b": 7.71, "c": 13.523}, "sites": [["Cs", "4c", 0.0232, 0.25, 0.1684], ["Cs", "4c", 0.3709, 0.25, 0.9056], ["Mn", "4c", 0.2704, 0.25, 0.5775], ["Br", "4c", 0.0129, 0.25, 0.8984], ["Br", "4c", 0.1838, 0.25, 0.4045], ["Br", "8d", 0.1706, 0.5101, 0.6556]], "relaxed_in": "r²SCAN+U+rVV10 (U = 1.7 eV on Mn)", "starting_structure": "a measured one from the Crystallography Open Database", "slab": {"atoms": 56, "thickness_A": 15.4, "surface_cell": {"a": 10.22, "b": 13.52, "gamma": 90.0}}}, "ground_state": {"method": "r²SCAN+U+rVV10", "program": "dft", "energy_above_hull_meV_per_atom": 23, "magnetic_order": "antiferromagnetic"}, "notes_on_the_results": {"notes": ["More than 3.5 Å below the face, neighbouring atoms move 0.6 Å against each other as the slab relaxes, so it may no longer be a piece of this crystal. So its figures are unreliable, and none is given as a value.", "The remaining notes are on the crystal's structure and ground state.", "Another structure of this formula, one built by analogy in space group I4/mmm, lies 12 meV per atom below the crystal."], "on_the_method": {"known_error": "None applies, since it gives no value."}}, "run_times": {"this_property": ["The learned potential PET-OMat, first guess at the structure, which DFT may not use (28 atoms): 13 s on 4 vCPUs (AMD EPYC).", "The learned potential PET-OMat, screening and relaxations of candidate slabs, 4 runs: from 92 s (at most 96 atoms, 1 face) to 7.7 min (at most 96 atoms, 12 faces) on 16 vCPUs, summing to 15 min.", "r²SCAN+U+rVV10 relaxation in a fixed cell, 7 runs (spin-polarised, cell with vacuum): from 45 s (28 atoms, 6 k-points, 4 steps) to 6.8 min (84 atoms, 6 k-points, 5 steps) on 16 vCPUs (Intel Xeon), summing to 31 min.", "r²SCAN+U+rVV10 single point, 13 runs (spin-polarised): from 20 s (28 atoms, 12 k-points) to 4.0 min (84 atoms, 6 k-points, cell with vacuum) on 16 vCPUs, summing to 19 min.", "r²SCAN+U+rVV10 single point with band energies, 4 runs (spin-polarised): from 19 s (28 atoms, 8 k-points, bands at 1 k-point) to 19 min (84 atoms, 6 k-points, bands at 14 k-points, cell with vacuum) on 16 vCPUs (Intel Xeon), summing to 36 min.", "HSE06 single point with band energies (28 atoms, 4 k-points, bands at 1 k-point, spin-polarised): 64 s on 32 vCPUs (Intel Xeon).", "HSE06 single point, 3 runs (spin-polarised, cell with vacuum): from 2.3 min (28 atoms, 4 k-points) to 5.7 min (56 atoms, 2 k-points) on 16 vCPUs (Intel Xeon), summing to 13 min.", "Together these used 31 vCPU-hours.", "These runs were for 4 cuts of its faces together."]}}